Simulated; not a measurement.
{"formula": "La2Fe2In", "space_group": "P4/mbm", "property": "relaxed structure and formation energy", "method": {"name": "r²SCAN", "program": "dft", "known_error": "On magnetic metals in our tests, it missed measured formation enthalpies by 0.08 eV per atom and volumes by 2% on average. Its competing phases and elements may have used any of our builds. Put on one zero, their energies agreed within 0.13 meV per atom in nine of ten, but about one magnetic run in fifty ended in another state."}, "notes": ["The hull is built from a list of measured and predicted phases of these elements, in the same method. Most of those were relaxed by a learned potential and then loosely by DFT, which in a few left the potential's cell as it was.", "In our tests the cohesive energies of 22 transition metals missed by 0.4 eV per atom on average, and a compound carries its elements' errors in proportion.", "The states at the Fermi level are averaged over about 0.1 eV.", "The formation energy is relative to double hcp La, ferromagnetic bcc Fe and tetragonal In.", "r²SCAN puts the magnetic metals Cr, Fe and Co too low in energy beside many of their compounds, so one that has been made can seem unstable, most of all where that element is among its competing phases. In our tests, the formation energies of CoSb, Co₂P, Zr₂Co, HfCo₂, FeGe, FeSi and Cr₃Si lay about 0.1 to 0.2 eV per atom above measured ones, but those of Pt's alloys with Cr or Fe (CrPt₃, FePt, FePt₃ and Fe₃Pt) lay about as far below.", "r²SCAN can give a metal moments that are too large, or that the real one lacks, and can choose the wrong order."], "structure": {"cell": {"a": 7.417, "c": 4.367}, "sites": [["La", "4g", 0.1821, 0.6821, 0], ["Fe", "4h", 0.3893, 0.8893, 0.5], ["In", "2b", 0, 0, 0.5]], "relaxed_in": "r²SCAN", "before_relaxation": {"source": "a guess, made by putting other elements into a known structure and scaling its cell", "space_group": "P4/mbm", "cell": {"a": 7.676, "c": 3.897}, "sites": [["La", "4g", 0.1754, 0.6754, 0], ["Fe", "4h", 0.38, 0.88, 0.5], ["In", "2b", 0, 0, 0.5]]}}, "values": {"formation_energy_eV_per_atom": -0.047, "energy_above_hull_meV_per_atom": 250, "cohesive_energy_eV_per_atom": 3.97, "band_gap_eV": 0.0, "states_at_fermi_level_per_eV_per_atom": 0.69, "unenhanced_sommerfeld_coefficient_mJ_per_K2_per_mol_of_atoms": 1.64, "density_g_per_cm3": 6.97, "volume_Å3_per_atom": 24.02, "magnetic_order": "ferromagnetic", "kind_of_order_is_decided_in_this_method": true, "net_moment_μB_per_formula_unit": 3.94, "dimensions_of_bonding": 3, "is_polar": false, "nearest_neighbours_Å": {"Fe–Fe": 2.32, "Fe–In": 3.0, "La–Fe": 3.08}, "neighbours": {"La": "6 Fe (2 at 3.08 and 4 at 3.12 Å), 4 In at 3.49 Å and 5 La (1 at 3.82 and 4 at 3.84 Å)", "Fe": "1 Fe at 2.32 Å, 2 In at 3.00 Å and 6 La (2 at 3.08 and 4 at 3.12 Å)", "In": "4 Fe at 3.00 Å and 8 La at 3.49 Å [cuboctahedron]"}, "lowest_mixture_of_other_formulas": [{"formula": "La5In3", "space_group": "I4/mcm", "share_of_atoms": 0.4, "formation_energy_eV_per_atom": -0.547, "structure_is_by_analogy": true}, {"formula": "Fe", "share_of_atoms": 0.4}, {"formula": "La3In", "space_group": "P6_3/mmc", "share_of_atoms": 0.2, "formation_energy_eV_per_atom": -0.392, "structure_is_by_analogy": true}], "energy_above_that_mixture_meV_per_atom": 250}, "notes_on_the_results": {"notes": ["DFT reaches this structure both by itself and after a learned potential has taken the relaxation's first steps. No distortion of lower symmetry was looked for, except any that an order of spins or orbitals brings, so the crystal may be unstable against one.", "Another structure of this formula, one built by analogy with a form of La₂Ni₂In, in space group Pbam, lies 6 meV per atom below the crystal. That structure has a formation energy of −0.053 eV per atom and 24.4 Å³ per atom, and is listed with 20 atoms in its primitive cell. On its own mesh of k-points, that structure's gap is zero in r²SCAN.", "The La₃In in the mixture lies 6 meV per atom below a measured form, which is in space group Pm-3m (COD 1538828)."]}, "run_times": {"relaxation_and_ground_state": ["The learned potential PET-OMat, first guess at the structure, which DFT may not use (10 atoms): 5 s on 4 vCPUs (AMD EPYC).", "r²SCAN single point, 12 runs (10 atoms): from 12 s (54 k-points, spin-polarised) to 70 s (180 k-points, spin-polarised, light settings) on 4 vCPUs, summing to 4.9 min.", "r²SCAN single point, 13 runs (spin-polarised): from 5 s to 53 s (both of those: 20 atoms, 96 k-points, light settings) on 16 vCPUs, summing to 4.4 min.", "r²SCAN relaxation, 7 runs (spin-polarised): from 4 s (10 atoms, 72 k-points, 2 steps) to 27 s (20 atoms, 5×5×5 k-mesh, 5 steps) on 16 vCPUs, summing to 96 s.", "r²SCAN single point (10 atoms, 192 k-points, spin-polarised, light settings): 2.5 min on 4 vCPUs (AMD EPYC).", "r²SCAN single point with band energies (10 atoms, 350 k-points, bands at 118 k-points, spin-polarised): 10 s on 16 vCPUs (AMD EPYC).", "Together these used 2.1 vCPU-hours."]}}